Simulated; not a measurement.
{"formula": "TbPdTl", "space_group": "P-62m", "property": "phonon-limited electrical resistivity", "method": {"name": "Harmonic phonons and their coupling to the electrons by linear response in r²SCAN, without spin–orbit coupling, and then the Boltzmann equation, whose result our own script scales to the converged plasma energy", "program": "our DFT code", "known_error": "In our tests it gave 0.35 to 1.6 times the measured resistivities of 37 compounds, and typically 0.85 times, but no crystal in those tests has 4f moments."}, "notes": ["The mesh of phonons stands for a supercell 11 Å wide. The electrons' smearing of 0.4 eV, with which the phonons were calculated, can hide a weak charge-density wave. For the sums over the Fermi surface, the phonons and their coupling were interpolated onto a much denser mesh.", "The resistivity that is given without an axis is the inverse of the conductivity's mean over directions, the mean free path is a mean too, and the plasma energy a root mean square.", "In our tests on 20 superconductors, λ in r²SCAN was typically 1.5 times the value inferred from experiment.", "The remaining notes are on the crystal's structure and ground state.", "Tb is calculated as trivalent, with its 4f electrons held in the core, so their moment and levels are left out. Its PAW file is pslibrary's, regenerated with an added f projector that was set by agreement with VASP.", "The ground state's values with spin–orbit coupling are our DFT code's without it, plus the changes that VASP finds in r²SCAN, since our DFT code can't add it with our PAW files that hold 4f electrons in the core."], "caution": "Some of these results are doubtful; see the notes after them.", "values": {"resistivity_300K_microohm_cm": 54, "resistivity_by_axis_300K_microohm_cm": {"a": 89, "c": 30}, "resistivity_rise_300K_percent_per_K": 0.34, "resistivity_77K_microohm_cm": 12, "resistivity_of_8nm_wire_along_best_of_three_axes_300K_microohm_cm": 35, "current_weighted_mean_free_path_300K_nm": 4.7, "drude_lifetime_300K_fs": 7.2, "electronic_thermal_conductivity_by_wiedemann_franz_300K_W_per_m_K": 14, "plasma_energy_eV": 3.6, "plasma_energy_by_axis_eV": {"a": 2.7, "c": 4.9}, "root_mean_square_fermi_speed_1e6_m_per_s": 0.35, "states_of_both_spins_at_fermi_level_per_eV_per_atom": 0.86, "electron_phonon_coupling_lambda": 0.71, "transport_electron_phonon_coupling": 0.62, "phonon_energy_below_which_half_of_the_transport_coupling_lies_meV": 9.5, "phonon_energy_below_which_half_of_the_resistivity_at_77K_lies_meV": 8.8}, "structure": {"cell": {"a": 7.806, "c": 3.777}, "sites": [["Tb", "3f", 0.403, 0, 0], ["Pd", "1a", 0, 0, 0], ["Pd", "2d", "1/3", "2/3", 0.5], ["Tl", "3g", 0.7325, 0, 0.5]], "relaxed_in": "r²SCAN", "starting_structure": "a measured one from the Crystallography Open Database"}, "ground_state": {"method": "r²SCAN", "program": "our DFT code", "energy_above_hull_meV_per_atom": 0, "magnetic_order_without_4f_moments": "none"}, "notes_on_the_results": {"notes": ["The density of states is averaged over much less than 0.1 eV, and a mean over that range differs from it.", "In μΩ cm, the resistivity is 1207 times the transport coupling, λ_tr, over the square of the plasma energy in eV, times 0.99 for how fully 300 K excites the phonons, and times 0.93 for the rest: the current favours the states that scatter least, and the bands change within kT of the Fermi level. The rise with temperature and the value at 77 K are by Ziman's formula, which at 77 K lay 10 to 80% above the full Boltzmann equation in our tests.", "The wire is a square one along c, the best of three directions at right angles, whose walls scatter every electron diffusely. Wires in other directions may differ: in our two tests on cubic metals, they gave up to 7% more in NiAl, and about twice as much in ReO₃.", "The mean free path isn't scaled to the converged plasma energy, and its convergence with the mesh for the Fermi surface wasn't checked. With an eighth of the points on the mesh for the Fermi surface, the resistivity comes out within 1%, and the wire's differs by under 1%. The density of states on the mesh for the Fermi surface is 8% below the converged one, so λ is probably about as much too low. The figure that is given for the states at the Fermi level is the converged one, and not the mesh's. There were 2 runs, in which the phonons' mesh, the k-points and the Fermi surface's mesh stood for supercells of the following widths. At 11, 34 and 91 Å, the Fermi surface wasn't well resolved, and λ was 0.70. The run at 11, 34 and 136 Å gave this result. The phonons' own mesh wasn't refined. At q = (0, 0, 0.5) and q = (0.5, 0, 0.5) in the reciprocal axes of the cell that is given, where a distortion would double the primitive cell, the phonons are merely interpolated, so an instability there could be missed.", "The Fermi level lies on a narrow peak, where the density of states is 37% above its mean over about 0.2 eV either way. The smeared phonons don't feel that peak, and scattering would wash it out, so λ may be too high. Spin fluctuations are left out, and if they are strong here they would add to the resistivity. The 4f moments of Tb, which would scatter the carriers too, are left out. Spin–orbit coupling is left out, which may matter with Tl.", "The remaining notes are on the crystal's structure and ground state.", "Learned potentials relaxed some other structures of this formula and put them higher, and DFT didn't calculate them, so one may still be lower."]}, "run_times": {"this_property": ["Our DFT code, r²SCAN single point, 2 runs (9 atoms): 10 s (54 k-points) and 22 s (637 k-points) on 4 vCPUs (AMD EPYC).", "Our DFT code, r²SCAN relaxation (9 atoms, 250 k-points, 6 steps): 39 s on 4 vCPUs (Intel Xeon).", "Our DFT code, r²SCAN relaxation (9 atoms, 637 k-points, 5 steps): 19 s on 16 vCPUs (Intel Xeon).", "Our DFT code, r²SCAN DFPT electron–phonon coupling with its ground state, Boltzmann resistivity and Eliashberg equations, 2 runs (9 atoms, 324 k-points, 12-point q-mesh): 12 min (6,144-point fine k- and q-mesh) and 14 min (20,736-point fine k- and q-mesh) on 60 vCPUs (AMD EPYC).", "Together these used 27 vCPU-hours."]}}